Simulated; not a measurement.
{"formula": "Ca2Ir2Al", "space_group": "C2/c", "property": "relaxed structure and formation energy", "method": {"name": "r²SCAN", "program": "our DFT code", "known_error": "On alloys and other crystals with few anions or none in our tests, it missed measured formation enthalpies by 0.05 eV per atom and volumes by 1.5% on average. Its competing phases and elements may have used one too. Put on one zero, their energies agreed within 0.13 meV per atom in nine of ten, but about one magnetic run in fifty ended in another state."}, "notes": ["A learned potential took the relaxation's first steps, and DFT finished it. No distortion of lower symmetry was looked for, except any that an order of spins or orbitals brings, so the crystal may be unstable against one.", "The values with spin–orbit coupling rest on a further run, with no atom moved. All the others leave it out. In our tests on six compounds, our DFT code and VASP differed by 0.01 eV per atom on average in the coupling's effect on the formation energy.", "The hull is built from a list of measured and predicted phases of these elements, in the same method. Most of those were relaxed by a learned potential and then loosely by DFT, which in a few left the potential's cell as it was.", "In our tests the cohesive energies of 22 transition metals missed by 0.4 eV per atom on average, and a compound carries its elements' errors in proportion.", "The states at the Fermi level are averaged over about 0.1 eV.", "The formation energy is relative to fcc Ca, fcc Ir and fcc Al."], "caution": "Some of these results are doubtful; see the notes after them.", "values": {"formation_energy_eV_per_atom": -0.678, "energy_above_hull_meV_per_atom": 0, "cohesive_energy_eV_per_atom": 5.08, "band_gap_eV": 0.0, "states_at_fermi_level_per_eV_per_atom": 0.48, "unenhanced_sommerfeld_coefficient_mJ_per_K2_per_mol_of_atoms": 1.13, "density_g_per_cm3": 7.83, "volume_Å3_per_atom": 20.84, "magnetic_order": "none", "formation_energy_with_spin_orbit_eV_per_atom": -0.657, "band_gap_with_spin_orbit_eV": 0.0, "states_at_fermi_level_with_spin_orbit_per_eV_per_atom": 0.61, "dimensions_of_bonding": 3, "is_polar": false, "nearest_neighbours_Å": {"Ir–Al": 2.49, "Ca–Ir": 2.98}, "neighbours": {"Ca": "6 Ir at 2.98 to 3.09 Å, 4 Al at 3.13 to 3.66 Å and 5 Ca at 3.50 to 3.70 Å", "Ir": "2 Al at 2.49 and 2.50 Å, 1 Ir at 2.57 Å and 6 Ca at 2.98 to 3.09 Å", "Al": "4 Ir (2 at 2.49 and 2 at 2.50 Å) and 8 Ca at 3.13 to 3.66 Å"}, "shortest_distances_of_other_pairs_Å": {"Al–Al": 3.84}, "lowest_mixture_of_other_formulas": [{"formula": "Ca5Ir2", "space_group": "C2/c", "share_of_atoms": 0.525, "formation_energy_eV_per_atom": -0.347, "structure_is_from": "Alexandria"}, {"formula": "IrAl", "space_group": "Pm-3m", "share_of_atoms": 0.4, "formation_energy_eV_per_atom": -1.037, "structure_is_from": "the Materials Project"}, {"formula": "CaIr2", "space_group": "P6_3/mmc", "share_of_atoms": 0.075, "formation_energy_eV_per_atom": -0.545, "structure_is_by_analogy": true}], "energy_above_that_mixture_meV_per_atom": -40}, "structure": {"cell": {"a": 9.94, "b": 5.744, "c": 7.457, "beta": 101.71}, "sites": [["Ca", "8f", 0.1465, 0.1356, 0.1424], ["Ir", "8f", 0.137, 0.3537, 0.5092], ["Al", "4e", 0, 0.581, 0.25]], "relaxed_in": "r²SCAN", "before_relaxation": {"source": "a calculated one, made by putting other elements into a structure from the Materials Project or the Crystallography Open Database and relaxing it with the learned potential PET-OMat", "space_group": "C2/c", "cell": {"a": 10.011, "b": 5.81, "c": 7.485, "beta": 101.56}, "sites": [["Ca", "8f", 0.1468, 0.1336, 0.1419], ["Ir", "8f", 0.1375, 0.3548, 0.5094], ["Al", "4e", 0, 0.5793, 0.25]]}}, "notes_on_the_results": {"notes": ["Learned potentials relaxed some other structures of this formula and put them higher, and DFT didn't calculate them, so one may still be lower. The nearest is in space group Immm, and is estimated to lie about 5 meV per atom higher.", "The relaxed crystal is itself among the listed phases, one built by analogy with a form of Ca₂Pd₂Al.", "No lower state came from starting with parallel or opposed spins."]}, "run_times": {"relaxation_and_ground_state": ["The learned potential PET-MAD, first guess at the structure, which DFT may not use (10 atoms): 12 s on 4 vCPUs (Intel Xeon).", "Our DFT code, r²SCAN single point, 2 runs (10 atoms): 12 s (144 k-points, light settings) and 14 s (48 k-points, spin-polarised) on 4 vCPUs (AMD EPYC).", "Our DFT code, r²SCAN single point, 9 runs: from 8 s to 13 s (both of those: 10 atoms, 144 k-points, spin-polarised, light settings) on 16 vCPUs (AMD EPYC), summing to 98 s.", "Our DFT code, r²SCAN relaxation (10 atoms, 192 k-points, 5 steps): 14 s on 16 vCPUs (AMD EPYC).", "Our DFT code, r²SCAN single point with band energies (10 atoms, 240 k-points, bands at 297 k-points): 20 s on 16 vCPUs (AMD EPYC).", "Our DFT code, r²SCAN single point with density of states (10 atoms, 90 k-points, 720-point k-mesh for the density of states): 13 s on 16 vCPUs (AMD EPYC).", "Our DFT code, r²SCAN+SOC single point with density of states (10 atoms, 90 k-points, 720-point k-mesh for the density of states): 39 s on 16 vCPUs (AMD EPYC).", "Together these used 52 vCPU-minutes."]}}